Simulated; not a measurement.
{"formula": "Sr2Cu2TeSeF2", "space_group": "P4mm", "property": "orbital make-up of the electronic states", "method": {"name": "r²SCAN, with Löwdin's projections of the states", "program": "our DFT code", "known_error": "In our tests on 61 crystals, our DFT code and VASP agreed within 0.05 eV on a centre and 1 point on a share nine times in ten, but another choice of orbitals often changes a share by 10 to 60% of itself, and typically moves a centre by 0.1 eV, or by 0.3 for an early metal's d and 0.7 for a metal's p."}, "notes": ["Our DFT code projects the states on free atoms' orbitals, made orthogonal by Löwdin's method, and our own script averages over energy, so counts and shares are approximate.", "A shell's centre is the mean energy of the middle 80% of its filled states, over all its element's atoms, and its marks are the means around their 10% and 90% points. Its count includes its share of the bonds, so a formally empty shell has one too.", "What a shell has below the lowest energy that is counted, as in the 2s bands of N, O and F, is left out, so its count can be short.", "Energies are from the valence-band top, and states are counted down to −12 eV, or −17 for Te 5s. A shell may have gaps between its marks, so its centre is a mean and needn't be a level. Weight in a distant band can pull a mark far out, and the centre too.", "The shares of the highest filled and the lowest empty state are means over any states that are degenerate with them. Those within 0.3 eV can differ, since a flatter band nearby can outweigh that state.", "The empty d shell of Sr is projected on for the shares, and not for the counts.", "The d shell of Sr is wide enough to take in part of the neighbours' states, so its weight in the filled states can be too high.", "These states are calculated without spin–orbit coupling, which would split Se 4p and Te 5p.", "The remaining notes are on the crystal's structure and ground state.", "r²SCAN puts Cu's and Ag's filled d levels too high, so such a compound's gap is typically 0.6 to 1.1 eV too narrow, and can close.", "With spin–orbit coupling a gap in r²SCAN is usually too narrow, so it needn't be nearer the real one than the gap without."], "caution": "Some of these results are doubtful; see the notes after them.", "structure": {"cell": {"a": 4.143, "c": 9.048}, "sites": [["Sr", "1a", 0, 0, 0], ["Sr", "1b", 0.5, 0.5, 0.3057], ["Cu", "2c", 0.5, 0, 0.6789], ["Te", "1a", 0, 0, 0.4965], ["Se", "1b", 0.5, 0.5, 0.8386], ["F", "2c", 0.5, 0, 0.1547]], "relaxed_in": "r²SCAN", "starting_structure": "a calculated one from the Open Quantum Materials Database"}, "values": {"filled_shells": {"Cu 3d": {"electrons_per_atom": 9.9, "centre_eV": -2.2, "lower_mark_eV": -3.7, "upper_mark_eV": -1.0}, "Te 5s": {"electrons_per_atom": 1.8, "centre_eV": -11.67, "lower_mark_eV": -12.0, "upper_mark_eV": -8.9}, "Te 5p": {"electrons_per_atom": 5.1, "centre_eV": -3.12, "lower_mark_eV": -5.2, "upper_mark_eV": -0.6}, "Se 4p": {"electrons_per_atom": 5.2, "centre_eV": -3.68, "lower_mark_eV": -5.4, "upper_mark_eV": -0.9}, "F 2p": {"electrons_per_atom": 5.8, "centre_eV": -6.34, "lower_mark_eV": -6.8, "upper_mark_eV": -5.7}}, "shares_within_0.3_eV_of_the_valence_band_top_percent": {"Cu 3d": 38, "Te 5p": 36, "Se 4p": 17, "Sr 4d": 5, "the rest": 2}, "shares_within_0.3_eV_of_the_conduction_band_bottom_percent": {"Se 4p": 7, "Sr 4d": 7, "Te 5s": 5, "Cu 3d": 3, "Te 5p": 2, "F 2p": 1, "the rest": 75}, "shares_of_the_highest_filled_state_percent": {"Te 5p": 37, "Cu 3d": 37, "Se 4p": 20, "Sr 4d": 4, "the rest": 1}, "shares_of_the_lowest_empty_state_percent": {"Te 5s": 7, "Se 4p": 5, "Cu 3d": 3, "Sr 4d": 3, "Te 5p": 1, "the rest": 81}}, "ground_state": {"method": "r²SCAN", "program": "our DFT code", "energy_above_hull_meV_per_atom": 31, "magnetic_order": "none"}, "notes_on_the_results": {"notes": ["The rest of the states lies in shells that aren't named, such as most elements' outer s, or in no orbital, as between the atoms. At the conduction-band bottom it is so large that the named shells are a poor description. Most metals' empty p shells aren't projected on, so their neighbours' counts and shares take in part of that weight."]}, "run_times": {"this_property": ["Our DFT code, r²SCAN single point with density of states, 2 runs (8 atoms, 108 k-points, 1,176-point k-mesh for the density of states): 17 s each on 16 vCPUs (AMD EPYC).", "Of these, the runs added for the analysis of the shells (methods run: r²SCAN) used 4.5 vCPU-minutes.", "Of these, the runs added for the analysis of the band edges (methods run: r²SCAN) used 4.5 vCPU-minutes.", "A calculation may also rest on runs that weren't added for it."]}}